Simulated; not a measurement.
{"formula": "C22H28Br2N4O2PdS2", "space_group": "P-1", "property": "relaxed structure and formation energy", "method": {"name": "r²SCAN+rVV10", "program": "dft", "known_error": "On molecular and organic crystals with hydrogen in our tests, none with a Hubbard U, it put 14 formation energies 0.1 eV per atom below their measured enthalpies, and made volumes 5% too small, on average. Its competing phases and elements may have used any of our builds. Put on one zero, their energies agreed within 0.13 meV per atom in nine of ten, but about one magnetic run in fifty ended in another state."}, "notes": ["The hull is built from a list of measured and predicted phases of these elements, in the same method. Most of those were relaxed by a learned potential and then loosely by DFT, which in a few left the potential's cell as it was.", "In our tests the cohesive energies of 22 transition metals missed by 0.4 eV per atom on average, and a compound carries its elements' errors in proportion.", "The formation energy leaves out zero-point energy, which matters with so much hydrogen, and in our tests those of compounds rich in N–H bonds lay 0.06 to 0.19 eV per atom below their measured enthalpies.", "The cohesive energy is relative to free atoms, and not to free molecules.", "An organic compound can lie far above the hull and still keep, since its bonds change only over high barriers.", "The groups are judged by their atoms' distances, and leave out bonds to metals.", "A label such as N1 counts that element's sites, in the structure's order.", "Our list of phases has no other structure of this formula, so none was compared.", "In a crystal of molecules, the gap in r²SCAN+rVV10 was typically 35 to 45% narrower than by G₀W₀ in our tests."], "structure": {"cell": {"a": 8.309, "b": 8.757, "c": 9.754, "alpha": 104.85, "beta": 111.67, "gamma": 97.53}, "sites": [["N", "2i", 0.0813, 0.2746, 0.6711], ["N", "2i", 0.1278, 0.9586, 0.3781], ["H", "2i", 0.0035, 0.2611, 0.557], ["H", "2i", 0.1517, 0.0512, 0.337], ["H", "2i", 0.1396, 0.5713, 0.6346], ["H", "2i", 0.1562, 0.5569, 0.14], ["H", "2i", 0.2131, 0.4832, 0.868], ["H", "2i", 0.2638, 0.4465, 0.5673], ["H", "2i", 0.2477, 0.759, 0.0272], ["H", "2i", 0.3543, 0.3718, 0.8139], ["H", "2i", 0.3423, 0.577, 0.4108], ["H", "2i", 0.3805, 0.208, 0.4304], ["H", "2i", 0.4177, 0.7386, 0.8719], ["H", "2i", 0.4422, 0.7374, 0.7004], ["H", "2i", 0.4658, 0.0276, 0.8157], ["H", "2i", 0.4564, 0.3862, 0.1928], ["Pd", "1a", 0, 0, 0], ["C", "2i", 0.0247, 0.1619, 0.7225], ["C", "2i", 0.2338, 0.4148, 0.7675], ["C", "2i", 0.2376, 0.9693, 0.5289], ["C", "2i", 0.2568, 0.522, 0.6726], ["C", "2i", 0.2786, 0.6532, 0.2087], ["C", "2i", 0.3312, 0.7653, 0.145], ["C", "2i", 0.3838, 0.6641, 0.3613], ["C", "2i", 0.4034, 0.1032, 0.6139], ["C", "2i", 0.425, 0.6605, 0.7682], ["C", "2i", 0.4585, 0.2141, 0.5495], ["C", "2i", 0.4898, 0.8857, 0.2326], ["O", "2i", 0.1999, 0.8717, 0.5897], ["S", "2i", 0.1414, 0.1733, 0.9112], ["Br", "2i", 0.063, 0.2472, 0.2206]], "relaxed_in": "r²SCAN+rVV10", "before_relaxation": {"source": "a measured one from the Crystallography Open Database", "space_group": "P-1", "cell": {"a": 8.768, "b": 8.952, "c": 9.867, "alpha": 104.03, "beta": 113.02, "gamma": 99.23}, "sites": [["N", "2i", 0.0793, 0.2694, 0.6764], ["N", "2i", 0.1267, 0.959, 0.3727], ["H", "2i", 0.015, 0.255, 0.581], ["H", "2i", 0.145, 0.029, 0.339], ["H", "2i", 0.1512, 0.5598, 0.6552], ["H", "2i", 0.1824, 0.575, 0.1616], ["H", "2i", 0.2246, 0.4656, 0.8651], ["H", "2i", 0.2491, 0.456, 0.5867], ["H", "2i", 0.2625, 0.7573, 0.0561], ["H", "2i", 0.3347, 0.3696, 0.8067], ["H", "2i", 0.3586, 0.5935, 0.4131], ["H", "2i", 0.3833, 0.2049, 0.4399], ["H", "2i", 0.4139, 0.7171, 0.8705], ["H", "2i", 0.4231, 0.721, 0.7158], ["H", "2i", 0.4761, 0.0447, 0.8025], ["H", "2i", 0.4874, 0.3879, 0.1953], ["Pd", "1a", 0, 0, 0], ["C", "2i", 0.0247, 0.1608, 0.7288], ["C", "2i", 0.2327, 0.407, 0.7728], ["C", "2i", 0.2376, 0.9716, 0.5225], ["C", "2i", 0.2496, 0.5168, 0.6828], ["C", "2i", 0.2866, 0.6559, 0.2203], ["C", "2i", 0.3352, 0.7641, 0.1571], ["C", "2i", 0.3917, 0.6669, 0.3702], ["C", "2i", 0.4019, 0.1052, 0.6068], ["C", "2i", 0.415, 0.6544, 0.7771], ["C", "2i", 0.4533, 0.2132, 0.5422], ["C", "2i", 0.4911, 0.8833, 0.2418], ["O", "2i", 0.2026, 0.8763, 0.5831], ["S", "2i", 0.1394, 0.172, 0.9158], ["Br", "2i", 0.0583, 0.2409, 0.2138]]}}, "values": {"formation_energy_eV_per_atom": -0.183, "energy_above_hull_meV_per_atom": 165, "cohesive_energy_eV_per_atom": 4.67, "band_gap_eV": 2.21, "gap_is_direct": true, "least_direct_gap_eV": 2.21, "density_g_per_cm3": 1.91, "volume_Å3_per_atom": 10.12, "magnetic_order": "none", "covalent_groups_of_non_metals_per_formula_unit": {"C11H14N2OS": 2}, "dimensions_of_bonding": 0, "is_polar": false, "nearest_neighbours_Å": {"N–H": 1.02, "H–C": 1.08, "C–O": 1.23, "N–C": 1.32, "C–C": 1.39, "C–S": 1.7, "Pd–S": 2.32, "H–Br": 2.34}, "neighbours": {"N1 and N2": "1 H at 1.02 to 1.03 Å and 2 C at 1.32 to 1.46 Å (C–N–C 124 to 126°)", "H1": "1 N at 1.03 Å, facing 1 O at 1.76 Å (N–H···O 135°)", "H2": "1 N at 1.02 Å, facing 1 Br at 2.34 Å (N–H···Br 153°)", "H3, H4, H5, H6, H7, H8, H9, H10, H11, H12, H13 and H14": "1 C at 1.08 to 1.10 Å", "Pd": "2 S at 2.32 Å and 2 Br at 2.46 Å [PdS₂Br₂ square, angles 85 to 95°]", "C1": "2 N at 1.32 and 1.37 Å (119° apart) and 1 S at 1.70 Å", "C2": "2 H at 1.10 Å (107° apart), 1 N at 1.46 Å and 1 C at 1.52 Å (N–C–C 110°)", "C3": "1 O at 1.23 Å, 1 N at 1.39 Å and 1 C at 1.48 Å", "C4": "2 H at 1.09 and 1.10 Å (107° apart) and 2 C at 1.52 Å (C–C–C 111°)", "C5, C6, C7, C10 and C11": "1 H at 1.08 to 1.09 Å and 2 C at 1.39 to 1.40 Å (C–C–C 120°)", "C8": "3 C (2 at 1.40 and 1 at 1.48 Å)", "C9": "3 H at 1.09 Å and 1 C at 1.52 Å", "O": "1 C at 1.23 Å", "S": "1 C at 1.70 Å and 1 Pd at 2.32 Å (C–S–Pd 115°)", "Br": "1 H at 2.34 Å (bonded to another atom) and 1 Pd at 2.46 Å"}, "lowest_mixture_of_other_formulas": [{"formula": "C", "share_of_atoms": 0.328}, {"formula": "NH4Br", "space_group": "P-43m", "share_of_atoms": 0.197, "formation_energy_eV_per_atom": -0.6, "structure_is_from": "the Materials Project"}, {"formula": "(NH4)2S", "space_group": "Fm-3m", "share_of_atoms": 0.18, "formation_energy_eV_per_atom": -0.377, "structure_is_from": "OQMD"}, {"formula": "CH4", "space_group": "I-43m", "share_of_atoms": 0.164, "formation_energy_eV_per_atom": -0.258, "structure_is_from": "the Materials Project"}, {"formula": "H2O", "space_group": "R-3", "share_of_atoms": 0.098, "formation_energy_eV_per_atom": -1.067, "structure_is_from": "the Materials Project"}, {"formula": "PdS", "space_group": "P4_2/m", "share_of_atoms": 0.033, "formation_energy_eV_per_atom": -0.469, "structure_is_from": "the Materials Project"}], "energy_above_that_mixture_meV_per_atom": 165}, "measured": ["Measured at an unlisted temperature: a = 8.768 Å, b = 8.952 Å, c = 9.867 Å, α = 104.03°, β = 113.02° and γ = 99.23° (Koch et al., Journal of the Chemical Society, Dalton Transactions, 1999; COD 7027211). The relaxed volume is 6.9% smaller. In the measured cell, the relaxed fractional coordinates put every atom but H within 0.16 Å of its measured place, and every H within 0.31 Å. A measured place of H is often rough, above all where it was found with X-rays, which hardly see H and put it too near the atom that it is bonded to."], "notes_on_the_results": {"notes": ["DFT reaches this structure both by itself and after a learned potential has taken the relaxation's first steps. No distortion of lower symmetry was looked for, except any that an order of spins or orbitals brings, so the crystal may be unstable against one.", "Its volume ends 7% smaller than in the measured structure from which it began. The calculation leaves out thermal and zero-point expansion.", "The strongest bonds, judged by their lengths, form separate PdC₂₂O₂N₄H₂₈S₂Br₂ groups, and the shortest contact between those is H–H at 2.34 Å. Between atoms other than H it is C–O at 3.18 Å.", "The formation energy is relative to N₂ molecules, H₂ molecules, fcc Pd (ferromagnetic in r²SCAN+rVV10, unlike the real metal; the moments lower that metal by about 10 meV per Pd atom), graphite, O₂ molecules, orthorhombic S₈ and solid Br₂.", "No moments survive from a start with parallel spins.", "The band gap is direct, at the zone-boundary point k = (0, 0.5, −0.5). The conduction bands are as low at the zone-boundary point k = (0.5, 0, 0), to within 0.01 eV. Here k is in the reciprocal axes of the conventional cell."]}, "run_times": {"relaxation_and_ground_state": ["The learned potential PET-MAD, first guess at the structure, which DFT may not use (61 atoms): 32 s on 4 vCPUs (Intel Xeon).", "r²SCAN+rVV10 single point, 2 runs (61 atoms, 18 k-points, spin-polarised): 14 to 20 s each on 16 vCPUs (AMD EPYC).", "r²SCAN+rVV10 relaxation, 4 runs (61 atoms): from 14 s (18 k-points, 2 steps) to 48 s (18 k-points, 15 steps) on 16 vCPUs, summing to 2.2 min.", "r²SCAN+rVV10 single point with band energies, 2 runs (61 atoms, 18 k-points): 16 s (bands at 77 k-points) and 21 s (bands at 53 k-points) on 16 vCPUs.", "Together these used 56 vCPU-minutes."]}}